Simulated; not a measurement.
{"formula": "C16H10F2N2", "space_group": "P2_1/c", "property": "electric field gradients and quadrupole couplings", "method": {"name": "r²SCAN+rVV10", "program": "dft", "known_error": "In our tests on 74 crystals, 83 quadrupole couplings of various elements lay typically 10% from the measured ones, and within 25% four times in five, though small ones can be far off."}, "notes": ["The gradients are for atoms at rest. Vzz is the tensor's principal value of largest size. A coupling is the size of eQVzz/h, for the isotope's tabulated quadrupole moment Q (Stone, IAEA, INDC(NDS)-0833, 2021). A site's number counts its element's sites in the structure's order.", "Our tests had no ²H, and no ¹⁴N in a molecule. Where water or a CH₃, NH₃ or NH₄ group turns, a measured coupling is an average, and can be far smaller.", "The remaining notes are on the crystal's structure and ground state.", "In a crystal of molecules, the gap in r²SCAN+rVV10 was typically 35 to 45% narrower than by G₀W₀ in our tests."], "caution": "Some of these results are doubtful; see the notes after them.", "values": {"sites": {"C1": {"Vzz_1e21_V_per_m2": 2.92, "asymmetry": 0.52}, "C2": {"Vzz_1e21_V_per_m2": 2.44, "asymmetry": 0.54}, "C3": {"Vzz_1e21_V_per_m2": 3.05, "asymmetry": 0.26}, "C4": {"Vzz_1e21_V_per_m2": 1.76, "asymmetry": 0.58}, "C5": {"Vzz_1e21_V_per_m2": 2.64, "asymmetry": 0.16}, "C6": {"Vzz_1e21_V_per_m2": -4.35, "asymmetry": 0.99}, "C7": {"Vzz_1e21_V_per_m2": 3.0, "asymmetry": 0.14}, "C8": {"Vzz_1e21_V_per_m2": 2.56, "asymmetry": 0.28}, "H1": {"Vzz_1e21_V_per_m2": 2.89, "asymmetry": 0.06, "isotope": "2H", "quadrupole_coupling_size_MHz": 0.2, "highest_NQR_line_MHz": 0.152}, "H2": {"Vzz_1e21_V_per_m2": 2.83, "asymmetry": 0.07, "isotope": "2H", "quadrupole_coupling_size_MHz": 0.195, "highest_NQR_line_MHz": 0.15}, "H3": {"Vzz_1e21_V_per_m2": 2.91, "asymmetry": 0.06, "isotope": "2H", "quadrupole_coupling_size_MHz": 0.201, "highest_NQR_line_MHz": 0.154}, "H4": {"Vzz_1e21_V_per_m2": 2.88, "asymmetry": 0.05, "isotope": "2H", "quadrupole_coupling_size_MHz": 0.199, "highest_NQR_line_MHz": 0.152}, "H5": {"Vzz_1e21_V_per_m2": 2.74, "asymmetry": 0.07, "isotope": "2H", "quadrupole_coupling_size_MHz": 0.189, "highest_NQR_line_MHz": 0.145}, "N": {"Vzz_1e21_V_per_m2": -10.4, "asymmetry": 0.41, "Vzz_axis": "at 58° to its shortest bond (to C)", "isotope": "14N", "quadrupole_coupling_size_MHz": 5.14, "highest_NQR_line_MHz": 4.37}, "F": {"Vzz_1e21_V_per_m2": 27.1, "asymmetry": 0.19}}}, "structure": {"cell": {"a": 3.672, "b": 11.529, "c": 13.289, "beta": 92.41}, "sites": [["C", "4e", 0.0248, 0.1125, 0.0209], ["C", "4e", 0.0933, 0.5338, 0.4069], ["C", "4e", 0.1279, 0.0146, 0.726], ["C", "4e", 0.1811, 0.5663, 0.3038], ["C", "4e", 0.2026, 0.5124, 0.1275], ["C", "4e", 0.3168, 0.6744, 0.2768], ["C", "4e", 0.337, 0.6214, 0.1041], ["C", "4e", 0.3975, 0.7036, 0.1795], ["H", "4e", 0.0206, 0.0989, 0.7449], ["H", "4e", 0.0514, 0.2041, 0.0378], ["H", "4e", 0.1543, 0.0518, 0.5689], ["H", "4e", 0.3977, 0.6431, 0.0272], ["H", "4e", 0.511, 0.7119, 0.6633], ["N", "4e", 0.1168, 0.0793, 0.93], ["F", "4e", 0.385, 0.7447, 0.8496]], "relaxed_in": "r²SCAN+rVV10", "starting_structure": "a measured one from the Crystallography Open Database"}, "ground_state": {"method": "r²SCAN+rVV10", "program": "dft", "energy_above_hull_meV_per_atom": 303, "magnetic_order": "none"}, "notes_on_the_results": {"notes": ["By Löwdin's projections, N's p orbital along the axis of Vzz holds 1.62 electrons, and the two across it 1.12 each on average. These counts move charge from anions to cations, so they compare only between sites with like neighbours, and to about 0.03 electron. In our tests such counts followed large changes of a gradient, but not always those of about 10%.", "Where the asymmetry is near 1, Vzz's sign and axis say little.", "The remaining notes are on the crystal's structure and ground state.", "Its volume ends 7% smaller than in the measured structure from which it began. The calculation leaves out thermal and zero-point expansion."]}, "run_times": {"this_property": ["r²SCAN+rVV10 single point with electric field gradients (60 atoms, 72 k-points): 20 s on 16 vCPUs (AMD EPYC).", "r²SCAN+rVV10 single point (60 atoms, 72 k-points): 36 s on 16 vCPUs (AMD EPYC).", "Together these used 15 vCPU-minutes."]}}